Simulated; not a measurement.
{"formula": "LaMnFeSi2", "space_group": "I-4m2", "property": "magnetocrystalline anisotropy and orbital moments", "method": {"name": "r²SCAN with spin–orbit coupling, in the projected form, by second variation, summed by tetrahedra, without the spins' canting", "program": "dft", "known_error": "On 20 ferromagnetic metals in our tests, given their measured structures and orders, it had the measured easy direction for 16 and the anisotropy constant within a factor of two for 10, but another order can reverse its sign. r²SCAN has no unique form for spins that can tilt. On 60 random magnets with small cells, in the DFT code but with smearing, older PAW data and coarser k-meshes, the spin–orbit part in its multicollinear form, which we trust less, differed from the projected form's by a median of 21%, and had the other sign for 6."}, "notes": ["These values belong to the calculated collinear order, which may well not be the real one, and another order would have others.", "The anisotropy is for 0 K, and includes the dipolar energy. We haven't tested the orbital moments against measurements.", "The remaining notes are on the crystal's structure and ground state.", "r²SCAN puts the magnetic metals Cr, Fe and Co too low in energy beside many of their compounds, so one that has been made can seem unstable, most of all where that element is among its competing phases.", "r²SCAN can give a metal moments that are too large, or that the real one lacks, and can choose the wrong order."], "caution": "The crystal's structure or ground state is in some doubt; see the notes after the results.", "structure": {"cell": {"a": 4.101, "c": 10.52}, "sites": [["La", "2a", 0, 0, 0], ["Mn", "2c", 0, 0.5, 0.25], ["Fe", "2d", 0, 0.5, 0.75], ["Si", "4e", 0, 0, 0.3786]], "relaxed_in": "r²SCAN", "starting_structure": "a calculated one from the Materials Project"}, "values": {"anisotropy_constant_MJ_per_m3": 0.008, "anisotropy_energy_meV_per_magnetic_atom": 0.0022, "hard_axis": "[1 0 0.45]", "direction_is_clear_of_the_k_point_error": false, "orbital_moments_μB": {"spins along [1 0 −0.34]": {"Mn": 0.017, "Fe": 0.072}, "spins along b": {"Mn": 0.011, "Fe": 0.062}}}, "ground_state": {"method": "r²SCAN", "program": "dft", "energy_above_hull_meV_per_atom": 24, "magnetic_order": "antiferromagnetic"}, "notes_on_the_results": {"notes": ["In the calculated order, spins are opposed in half of the Fe–Mn pairs at 2.90 Å and in half of the Fe–Fe pairs at 4.10 Å. The real crystal's pattern can be another.", "Spin–orbit coupling is added to the collinear state by second variation. In r²SCAN the spin moments within atomic spheres are Mn ±3.32; Fe ±2.59; Si ±0.05 and ±0.02 μB. The magnetic atoms are taken to be those of Mn and Fe.", "The easiest direction comes out as [1 0 −0.34]. Spins along b cost 0.0022 meV per magnetic atom more, and along [1 0 0.45], the hardest, 0.2284. The barrier between the first two is K = 0.008 MJ/m³, to within about 0.013 from the k-points and how they are summed. K is too near its error, so which direction is easier isn't settled. The order has less symmetry than the crystal, and this is for the domain whose spins are reversed by the shortest step along a and kept by that along b.", "In meV per magnetic atom, the energy along b less that along [1 0 −0.34] is made of +0.0361 from spin–orbit coupling in second variation with smearing, −0.0074 from removing the smearing and −0.0265 from the dipolar fields between the atoms (without a sample's shape). Half the change in each element's spin–orbit energy is La +0.0145, Mn +0.0055, Fe +0.0232, Si −0.0072. That splits what two elements cause together equally between them, and would add up to the first part if second order were exact.", "Orbital moments are means over a site's atoms, projected on orthogonalised (Löwdin) atomic orbitals, in second variation, and positive where parallel to the atom's spin.", "The dipolar part is summed over the spin density of the run without spin–orbit coupling. It leaves out each atom's field on itself, taking an atom to be all the points that lie nearest to it. With touching spheres as the atoms, it would be −0.0268 meV per magnetic atom, in place of −0.0265.", "In its projected form, r²SCAN sees the spin density only along the direction that is being tested, so a tilt of the spins away from that direction has no exchange field. Symmetry lets the spins cant when they lie along some of these directions. The projected form leaves out the energy of that canting, which can exceed the whole anisotropy, and reverse its sign.", "The finest k-mesh has 1,920 points. The directions' energies are summed on it by tetrahedra, which have no smearing but converge more slowly with the k-mesh. The density, the spin and orbital moments and the elements' shares have a Gaussian smearing of 0.1 eV. The PAW data and the cutoff, of 561 eV, are the defaults of the DFT code.", "The remaining notes are on the crystal's structure and ground state.", "In its magnetic order, a distortion strains the crystal by up to 0.9% and shifts atoms by up to 0.05 Å, which is averaged out in the structure that is given."]}, "run_times": {"this_property": ["r²SCAN single point (10 atoms, 240 k-points, spin-polarised): 46 s on 4 vCPUs (Intel Xeon).", "NumPy and SciPy, dipolar sum over the spin density: 5 s on 4 vCPUs (Intel Xeon).", "r²SCAN single point with force-theorem magnetic anisotropy, continued from the converged state (10 atoms, 240 k-points, 1,920-point k-mesh for the non-self-consistent bands, spin-polarised): 14 min on 4 vCPUs (Intel Xeon).", "Together these used 58 vCPU-minutes."]}}